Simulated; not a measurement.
{"series": "Responses to fields and strains: HfO2 with n Gd on cation sites and n F on anion sites, in a cell of 32 formula units, stress-free", "what_changes": "the number n", "about": "These values are gathered from the members' own records, and the series may have further members that aren't given here. A pair of members is compared in the methods that have both. The methods disagree on it if two put it in opposite orders, each by more than any stated margin, and it's otherwise too close to tell if one is within that margin. Signs are counted likewise. A percentage is null where the mean size is within the margin. Agreement between methods doesn't show that they're right.", "quantities": [{"quantity": "the polar phase's mean static permittivity", "methods_and_checks": ["DFT, for one domain at 0 K, from structures that the learned potential PET-MAD proposed. Each functional has its own relaxations. Against measurements, the static permittivity of stress-free cells in r²SCAN+rVV10 had errors of −31 to +145% (8 values) in HfO2 and its alloys and −11 to +27% (6 values) in ZrO2 and its alloys."], "members": [{"member": "n = 0 (Hf32O64)", "r²SCAN+rVV10": 20.9, "r²SCAN": 21.6, "PBEsol": 22.3, "LDA": 21.1, "HSE06": 20.8}, {"member": "n = 1 (Hf31GdO63F)", "r²SCAN+rVV10": 20.9, "r²SCAN": 21.6, "PBEsol": 22.2, "LDA": 21.0, "HSE06": 20.8}, {"member": "n = 2 (Hf30Gd2O62F2)", "r²SCAN+rVV10": 20.8, "r²SCAN": 21.5, "PBEsol": 22.1, "LDA": 20.9, "HSE06": 20.8}, {"member": "n = 4 (Hf28Gd4O60F4)", "r²SCAN+rVV10": 20.6, "r²SCAN": 21.2, "PBEsol": 21.8, "LDA": 20.7, "HSE06": 20.5}], "agreement": {"margin": 0.2, "all methods": {"on_each_member's_sign": {"agree": 4, "disagree": 0}, "on_each_pair's_order": {"agree": 2, "disagree": 0, "too_close_to_tell": 4}}, "r²SCAN against r²SCAN+rVV10": {"on_each_member's_sign": {"agree": 4, "disagree": 0}, "on_each_pair's_order": {"agree": 2, "disagree": 0, "too_close_to_tell": 4}, "mean_difference": 0.675, "mean_absolute_difference_as_percent_of_the_mean_size": 3.2, "mean_absolute_difference_in_changes_between_members_as_percent_of_their_mean_size": null}, "PBEsol against r²SCAN+rVV10": {"on_each_member's_sign": {"agree": 4, "disagree": 0}, "on_each_pair's_order": {"agree": 2, "disagree": 0, "too_close_to_tell": 4}, "mean_difference": 1.3, "mean_absolute_difference_as_percent_of_the_mean_size": 6.3, "mean_absolute_difference_in_changes_between_members_as_percent_of_their_mean_size": null}, "LDA against r²SCAN+rVV10": {"on_each_member's_sign": {"agree": 4, "disagree": 0}, "on_each_pair's_order": {"agree": 2, "disagree": 0, "too_close_to_tell": 4}, "mean_difference": 0.125, "mean_absolute_difference_as_percent_of_the_mean_size": 0.6, "mean_absolute_difference_in_changes_between_members_as_percent_of_their_mean_size": null}, "HSE06 against r²SCAN+rVV10": {"on_each_member's_sign": {"agree": 4, "disagree": 0}, "on_each_pair's_order": {"agree": 2, "disagree": 0, "too_close_to_tell": 4}, "mean_difference": -0.075, "mean_absolute_difference_as_percent_of_the_mean_size": 0.4, "mean_absolute_difference_in_changes_between_members_as_percent_of_their_mean_size": null}}}, {"quantity": "the polar phase's e33, in C/m²", "methods_and_checks": ["DFT, for one domain at 0 K, from structures that the learned potential PET-MAD proposed. Each functional has its own relaxations. Signs are for an axis along the polarisation, as counted from the fluorite structure. This quantity wasn't checked against measurements in HfO2 or ZrO2."], "members": [{"member": "n = 0 (Hf32O64)", "r²SCAN+rVV10": -1.4, "r²SCAN": -1.27, "PBEsol": -1.34, "LDA": -1.47, "HSE06": -1.3}, {"member": "n = 1 (Hf31GdO63F)", "r²SCAN+rVV10": -1.41, "r²SCAN": -1.29, "PBEsol": -1.33, "LDA": -1.46, "HSE06": -1.3}, {"member": "n = 2 (Hf30Gd2O62F2)", "r²SCAN+rVV10": -1.37, "r²SCAN": -1.25, "PBEsol": -1.28, "LDA": -1.41, "HSE06": -1.25}, {"member": "n = 4 (Hf28Gd4O60F4)", "r²SCAN+rVV10": -1.24, "r²SCAN": -1.09, "PBEsol": -1.15, "LDA": -1.3, "HSE06": -1.07}], "agreement": {"margin": 0.015, "all methods": {"on_each_member's_sign": {"agree": 4, "disagree": 0}, "on_each_pair's_order": {"agree": 5, "disagree": 0, "too_close_to_tell": 1}}, "r²SCAN against r²SCAN+rVV10": {"on_each_member's_sign": {"agree": 4, "disagree": 0}, "on_each_pair's_order": {"agree": 5, "disagree": 0, "too_close_to_tell": 1}, "mean_difference": 0.13, "mean_absolute_difference_as_percent_of_the_mean_size": 9.6, "mean_absolute_difference_in_changes_between_members_as_percent_of_their_mean_size": 18.5}, "PBEsol against r²SCAN+rVV10": {"on_each_member's_sign": {"agree": 4, "disagree": 0}, "on_each_pair's_order": {"agree": 5, "disagree": 0, "too_close_to_tell": 1}, "mean_difference": 0.08, "mean_absolute_difference_as_percent_of_the_mean_size": 5.9, "mean_absolute_difference_in_changes_between_members_as_percent_of_their_mean_size": 18.5}, "LDA against r²SCAN+rVV10": {"on_each_member's_sign": {"agree": 4, "disagree": 0}, "on_each_pair's_order": {"agree": 5, "disagree": 0, "too_close_to_tell": 1}, "mean_difference": -0.055, "mean_absolute_difference_as_percent_of_the_mean_size": 4.1, "mean_absolute_difference_in_changes_between_members_as_percent_of_their_mean_size": 18.5}, "HSE06 against r²SCAN+rVV10": {"on_each_member's_sign": {"agree": 4, "disagree": 0}, "on_each_pair's_order": {"agree": 5, "disagree": 0, "too_close_to_tell": 1}, "mean_difference": 0.125, "mean_absolute_difference_as_percent_of_the_mean_size": 9.2, "mean_absolute_difference_in_changes_between_members_as_percent_of_their_mean_size": 40.7}}}, {"quantity": "the polar phase's d33 with its plane clamped, in pm/V", "methods_and_checks": ["DFT, for one domain at 0 K, from structures that the learned potential PET-MAD proposed. Each functional has its own relaxations. Signs are for an axis along the polarisation, as counted from the fluorite structure. This quantity wasn't checked against measurements in HfO2 or ZrO2."], "members": [{"member": "n = 0 (Hf32O64)", "r²SCAN+rVV10": -3.42, "r²SCAN": -3.1, "PBEsol": -3.42, "LDA": -3.64, "HSE06": -3.11}, {"member": "n = 1 (Hf31GdO63F)", "r²SCAN+rVV10": -3.54, "r²SCAN": -3.22, "PBEsol": -3.49, "LDA": -3.7, "HSE06": -3.2}, {"member": "n = 2 (Hf30Gd2O62F2)", "r²SCAN+rVV10": -3.49, "r²SCAN": -3.19, "PBEsol": -3.41, "LDA": -3.6, "HSE06": -3.15}, {"member": "n = 4 (Hf28Gd4O60F4)", "r²SCAN+rVV10": -3.31, "r²SCAN": -2.9, "PBEsol": -3.18, "LDA": -3.44, "HSE06": -2.79}], "agreement": {"margin": 0.05, "all methods": {"on_each_member's_sign": {"agree": 4, "disagree": 0}, "on_each_pair's_order": {"agree": 4, "disagree": 0, "too_close_to_tell": 2}}, "r²SCAN against r²SCAN+rVV10": {"on_each_member's_sign": {"agree": 4, "disagree": 0}, "on_each_pair's_order": {"agree": 5, "disagree": 0, "too_close_to_tell": 1}, "mean_difference": 0.338, "mean_absolute_difference_as_percent_of_the_mean_size": 9.8, "mean_absolute_difference_in_changes_between_members_as_percent_of_their_mean_size": 43.4}, "PBEsol against r²SCAN+rVV10": {"on_each_member's_sign": {"agree": 4, "disagree": 0}, "on_each_pair's_order": {"agree": 4, "disagree": 0, "too_close_to_tell": 2}, "mean_difference": 0.065, "mean_absolute_difference_as_percent_of_the_mean_size": 1.9, "mean_absolute_difference_in_changes_between_members_as_percent_of_their_mean_size": 55.3}, "LDA against r²SCAN+rVV10": {"on_each_member's_sign": {"agree": 4, "disagree": 0}, "on_each_pair's_order": {"agree": 4, "disagree": 0, "too_close_to_tell": 2}, "mean_difference": -0.155, "mean_absolute_difference_as_percent_of_the_mean_size": 4.5, "mean_absolute_difference_in_changes_between_members_as_percent_of_their_mean_size": 47.4}, "HSE06 against r²SCAN+rVV10": {"on_each_member's_sign": {"agree": 4, "disagree": 0}, "on_each_pair's_order": {"agree": 4, "disagree": 0, "too_close_to_tell": 2}, "mean_difference": 0.378, "mean_absolute_difference_as_percent_of_the_mean_size": 11.0, "mean_absolute_difference_in_changes_between_members_as_percent_of_their_mean_size": 82.9}}}, {"quantity": "the tetragonal phase's mean static permittivity", "methods_and_checks": ["DFT, for one domain at 0 K, from structures that the learned potential PET-MAD proposed. Each functional has its own relaxations. Against measurements, the static permittivity of stress-free cells in r²SCAN+rVV10 had errors of −31 to +145% (8 values) in HfO2 and its alloys and −11 to +27% (6 values) in ZrO2 and its alloys."], "members": [{"member": "n = 0 (Hf32O64)", "r²SCAN+rVV10": 79.6, "r²SCAN": 122.1, "PBEsol": 85.4, "LDA": 56.2, "HSE06": 81.3}, {"member": "n = 1 (Hf31GdO63F)", "note": "Its own record lists a doubt. In r²SCAN+rVV10 the tetragonal cell would deform if it were wholly free, so its permittivity is only that of a held cell. The other methods weren't tested for that.", "LDA": 61.5}, {"member": "n = 2 (Hf30Gd2O62F2)", "note": "In every method the tetragonal cell has distorted with the cell's own period, and only 43 to 70% of the Hf and Zr that could have eight bonds keep them. That can halve its permittivity.", "r²SCAN+rVV10": 48.2, "r²SCAN": 44.8, "PBEsol": 47.1, "LDA": 42.1, "HSE06": 30.5}, {"member": "n = 4 (Hf28Gd4O60F4)", "note": "In every method the tetragonal cell has distorted with the cell's own period, and only 39 to 46% of the Hf and Zr that could have eight bonds keep them. That can halve its permittivity.", "r²SCAN+rVV10": 35.4, "r²SCAN": 35.4, "PBEsol": 39.3, "LDA": 46.3, "HSE06": 34.6}]}, {"quantity": "the monoclinic phase's mean static permittivity", "methods_and_checks": ["DFT, for one domain at 0 K, from structures that the learned potential PET-MAD proposed. Each functional has its own relaxations. Against measurements, the static permittivity of stress-free cells in r²SCAN+rVV10 had errors of −31 to +145% (8 values) in HfO2 and its alloys and −11 to +27% (6 values) in ZrO2 and its alloys."], "members": [{"member": "n = 0 (Hf32O64)", "r²SCAN+rVV10": 17.3, "r²SCAN": 17.6, "PBEsol": 18.2, "LDA": 17.5, "HSE06": 17.0}, {"member": "n = 1 (Hf31GdO63F)", "r²SCAN+rVV10": 17.2, "r²SCAN": 17.6, "PBEsol": 18.1, "LDA": 17.3, "HSE06": 16.9}, {"member": "n = 2 (Hf30Gd2O62F2)", "r²SCAN+rVV10": 17.1, "r²SCAN": 17.5, "PBEsol": 18.0, "LDA": 17.2, "HSE06": 16.9}, {"member": "n = 4 (Hf28Gd4O60F4)", "r²SCAN+rVV10": 16.8, "r²SCAN": 17.2, "PBEsol": 17.7, "LDA": 16.8, "HSE06": 16.6}], "agreement": {"margin": 0.2, "all methods": {"on_each_member's_sign": {"agree": 4, "disagree": 0}, "on_each_pair's_order": {"agree": 3, "disagree": 0, "too_close_to_tell": 3}}, "r²SCAN against r²SCAN+rVV10": {"on_each_member's_sign": {"agree": 4, "disagree": 0}, "on_each_pair's_order": {"agree": 3, "disagree": 0, "too_close_to_tell": 3}, "mean_difference": 0.375, "mean_absolute_difference_as_percent_of_the_mean_size": 2.2, "mean_absolute_difference_in_changes_between_members_as_percent_of_their_mean_size": 18.8}, "PBEsol against r²SCAN+rVV10": {"on_each_member's_sign": {"agree": 4, "disagree": 0}, "on_each_pair's_order": {"agree": 3, "disagree": 0, "too_close_to_tell": 3}, "mean_difference": 0.9, "mean_absolute_difference_as_percent_of_the_mean_size": 5.3, "mean_absolute_difference_in_changes_between_members_as_percent_of_their_mean_size": 0.0}, "LDA against r²SCAN+rVV10": {"on_each_member's_sign": {"agree": 4, "disagree": 0}, "on_each_pair's_order": {"agree": 3, "disagree": 0, "too_close_to_tell": 3}, "mean_difference": 0.1, "mean_absolute_difference_as_percent_of_the_mean_size": 0.6, "mean_absolute_difference_in_changes_between_members_as_percent_of_their_mean_size": 37.5}, "HSE06 against r²SCAN+rVV10": {"on_each_member's_sign": {"agree": 4, "disagree": 0}, "on_each_pair's_order": {"agree": 3, "disagree": 0, "too_close_to_tell": 3}, "mean_difference": -0.25, "mean_absolute_difference_as_percent_of_the_mean_size": 1.5, "mean_absolute_difference_in_changes_between_members_as_percent_of_their_mean_size": 25.0}}}]}